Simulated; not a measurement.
{"formula": "Ag6ReBr12", "space_group": "R-3", "property": "magnetic ground state among collinear orders", "method": {"name": "r²SCAN+rVV10", "program": "dft", "known_error": "On oxides and halides that come out as metals without a U in our tests, it told rightly whether a magnet has a net moment or is an antiferromagnet in 25 of 44, and gave moments to 32 of 38 that have no magnetic order. Its competing phases and elements may have used any of our builds. Put on one zero, their energies agreed within 0.13 meV per atom in nine of ten, but about one magnetic run in fifty ended in another state."}, "notes": ["The moments are spins alone, and a site's is that within a sphere whose radius is about 0.4 of its atom's shortest bond. That holds only a third to three quarters of a 4d or 5d ion's spin.", "A label such as Br1 counts that element's sites, in the structure's order.", "The values with spin–orbit coupling rest on a further run, with no atom moved and the spins started along c. All the others leave it out.", "The polarisation is averaged over about 0.1 eV.", "Without a U, r²SCAN+rVV10 can turn an insulating oxide or halide with moments into a metal.", "The magnetic orders were compared without spin–orbit coupling, which is strong on Re, and can change which is lowest.", "r²SCAN+rVV10 can give a metal moments that are too large, or that the real one lacks, and can choose the wrong order."], "caution": "Some of these results are doubtful; see the notes after them.", "structure": {"cell": {"a": 11.925, "c": 12.329}, "sites": [["Ag", "18f", 0.0214, 0.2596, 0.6198], ["Re", "3a", 0, 0, 0], ["Br", "18f", 0.0102, 0.2035, 0.3808], ["Br", "18f", 0.0255, 0.1804, 0.8817]], "relaxed_in": "r²SCAN+rVV10", "starting_structure": "a calculated one from the Alexandria database"}, "values": {"magnetic_order": "ferromagnetic", "kind_of_order_is_decided_in_this_method": false, "net_moment_μB_per_formula_unit": 1.05, "magnetisation_T": 0.024, "site_moments_μB": {"Ag": -0.09, "Re": 1.58, "Br1": -0.08}, "spin_polarisation_at_fermi_level_percent": 67, "with_spin_orbit": {"sizes_of_spin_moments_μB": {"Re": 1.5}, "net_spin_moment_μB_per_formula_unit": 1.03}, "without_it_on_the_same_k_points": {"sizes_of_spin_moments_μB": {"Re": 1.58}, "net_spin_moment_μB_per_formula_unit": 1.05}, "list_of_orders": [{"order": "parallel spins", "energy_meV_per_magnetic_atom": 0}, {"order": "spins opposed in all of the Re–Re pairs at 8.02 Å", "energy_meV_per_magnetic_atom": 3.5}, {"order": "spins opposed in 1/3 of the Re–Re pairs at 8.02 Å", "energy_meV_per_magnetic_atom": 43}, {"order": "spins opposed in 2/3 of the Re–Re pairs at 8.02 Å", "energy_meV_per_magnetic_atom": 43}]}, "ground_state": {"method": "r²SCAN+rVV10", "program": "dft", "energy_above_hull_meV_per_atom": 25}, "notes_on_the_results": {"notes": ["By their coarse meshes of k-points, the list's energies can be several meV off.", "The crystal's relaxation moved far from the starting structure.", "The crystal's strongest bonds, judged by their lengths, formed layers before its relaxation, and now form a three-dimensional network.", "The magnetic order is undecided, since the lowest states are too close to rank with confidence. One of them has opposed spins and no net moment, and the values are for another.", "This is the lowest state found from 21 collinear starts. The list's distances and energies, per Re, are from rougher runs with fewer k-points, on the structure relaxed from parallel spins. An order that turns over less often, as with two layers up and two down, or unevenly, as with one spin in four, lies closer to parallel spins, at 0 meV per Re in the rougher runs, but isn't counted as the best other state. The list leaves out further states, from +45 up.", "The ground state's Fermi level lies about 0.4 eV below a gap of about 0.8 eV, with 2 holes between them for every 19 atoms. It isn't a half-metal: the minority spin has a gap of 1.07 eV, but the Fermi level lies 0.06 eV below it."]}}